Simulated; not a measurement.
{"formula": "Ca5Si2Bi", "space_group": "I4/mcm", "property": "magnetic ground state among collinear orders", "method": {"name": "r²SCAN", "program": "dft", "known_error": "On insulators without a U in our tests, it told rightly whether a magnet has a net moment or is an antiferromagnet in 124 of 135, missed measured ordered moments by 0.4 μB on average, and gave an order to 9 of 22 that really have none. Its competing phases and elements may have used any of our builds. Put on one zero, their energies agreed within 0.13 meV per atom in nine of ten, but about one magnetic run in fifty ended in another state."}, "notes": ["The moments are spins alone, and a site's is that within a sphere whose radius is about 0.4 of its atom's shortest bond.", "A label such as Ca2 counts that element's sites, in the structure's order.", "The values leave out spin–orbit coupling.", "Without spin–orbit coupling, the gap in r²SCAN of a compound of Pb, Bi or Po can be far wider than the real one, as it is in PbTe and Bi₂Te₃."], "caution": "Some of these results are doubtful; see the notes after them.", "structure": {"cell": {"a": 7.811, "c": 14.899}, "sites": [["Ca", "4c", 0, 0, 0], ["Ca", "16l", 0.1698, 0.6698, 0.1381], ["Si", "8h", 0.3859, 0.8859, 0], ["Bi", "4a", 0, 0, 0.25]], "relaxed_in": "r²SCAN", "starting_structure": "a calculated one from the Alexandria database"}, "values": {"magnetic_order": "antiferromagnetic", "kind_of_order_is_decided_in_this_method": true, "net_moment_μB_per_formula_unit": 0.0, "site_moments_μB": {"Ca2": [0.04, -0.04], "Bi": [0.02, -0.02]}, "list_of_orders": [{"order": "the ground state's order (spins opposed in none of the Ca2–Ca2 pairs at 3.75 Å, half at 3.78 Å and half at 4.10 Å)", "energy_meV_per_magnetic_atom": -7.1}, {"order": "spins opposed in none of the Ca2–Ca2 pairs at 3.75 Å, none at 3.78 Å and 1/5 at 4.10 Å", "energy_meV_per_magnetic_atom": -3.0}, {"order": "spins opposed in none of the Ca2–Ca2 pairs at 3.75 Å, all at 3.78 Å and all at 4.10 Å", "energy_meV_per_magnetic_atom": -1.7}, {"order": "parallel spins", "energy_meV_per_magnetic_atom": 0}]}, "ground_state": {"method": "r²SCAN", "program": "dft", "energy_above_hull_meV_per_atom": 0}, "notes_on_the_results": {"notes": ["By their coarse meshes of k-points, the list's energies can be several meV off.", "Spins are parallel out to 3.75 Å, and opposed in half of the Ca2–Ca2 pairs at 3.78 Å and in half at 4.10 Å. Each spin is spread over several atoms or lies between them. The spin density's absolute value adds up to 0.85 μB per formula unit, and the moments within atomic spheres, without their signs, to 0.18. The state that counts as parallel spins has a net moment of 0.94 μB per formula unit.", "This is the lowest state found from 15 collinear starts. The list's distances and energies, per magnetic atom, are from rougher runs with fewer k-points, on the structure relaxed from parallel spins. With the full k-points, and relaxed only where that promised a gain, this state lies 7.1 meV per magnetic atom below parallel spins. Relaxing this order promised next to no gain, so its structure is the one to which the parallel start relaxed. Most of the moment lies outside the spheres of the atoms that count as magnetic, so these energies aren't couplings between those atoms' spins. The list leaves out the starts that lost their opposed spins, or that were compared only on other k-points. The atoms that count as magnetic here are 4/5 of the Ca.", "The ground state's band edges weren't searched for again with spin–orbit coupling, so its gap with that may be too wide."]}}